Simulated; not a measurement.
{"formula": "RhPt12Sn3", "space_group": "P4/mmm", "property": "orbital make-up of the electronic states", "method": {"name": "r²SCAN, with Löwdin's projections of the states", "program": "our DFT code", "known_error": "In our tests on 61 crystals, our DFT code and VASP agreed within 0.05 eV on a centre and 1 point on a share nine times in ten, but another choice of orbitals often changes a share by 10 to 60% of itself, and typically moves a centre by 0.1 eV, or by 0.3 for an early metal's d and 0.7 for a metal's p."}, "notes": ["Our DFT code projects the states on free atoms' orbitals, made orthogonal by Löwdin's method, and our own script averages over energy, so counts and shares are approximate.", "A shell's centre is the mean energy of the middle 80% of its filled states, over all its element's atoms, and its marks are the means around their 10% and 90% points. Its count includes its share of the bonds, so a formally empty shell has one too.", "Energies are from the Fermi level, and states are counted down to −12 eV, or −17 for Sn 5s and Sn 5p. A shell may have gaps between its marks, so its centre is a mean and needn't be a level. Weight in a distant band can pull a mark far out, and the centre too.", "Densities of states are of both spins, and are converged to about 5%, except beside narrow peaks and in dips. Those at the Fermi level are averaged over about 0.1 eV, so beside a steep edge they take in its tail.", "The rest of the states lies in shells that aren't named, such as most elements' outer s, or in no orbital, as between the atoms. Most metals' empty p shells aren't projected on, so their neighbours' counts and shares take in part of that weight.", "These states are calculated without spin–orbit coupling, which would split Pt 5d and Sn 5p.", "The remaining notes are on the crystal's structure and ground state.", "A non-collinear magnetic order, of which none was calculated, may be lower.", "The magnetic orders were compared without spin–orbit coupling, which is strong on Rh, and can change which is lowest.", "r²SCAN can give a metal moments that are too large, or that the real one lacks, and can choose the wrong order."], "values": {"filled_shells": {"Rh 4d": {"electrons_per_atom": 8.1, "centre_eV": -2.78, "lower_mark_eV": -5.7, "upper_mark_eV": -0.5}, "Pt 5d": {"electrons_per_atom": 9.0, "centre_eV": -3.45, "lower_mark_eV": -5.9, "upper_mark_eV": -1.1}, "Sn 5s": {"electrons_per_atom": 1.4, "centre_eV": -8.35, "lower_mark_eV": -10.8, "upper_mark_eV": -1.4}, "Sn 5p": {"electrons_per_atom": 2.5, "centre_eV": -5.38, "lower_mark_eV": -7.8, "upper_mark_eV": -2.0}}, "states_at_the_fermi_level_per_eV_per_atom": 0.74, "mean_states_per_eV_per_atom_in_ranges_from_the_fermi_level": {"−1.5 to 0 eV": 0.86, "−0.3 to 0 eV": 0.81, "0 to 0.3 eV": 0.59, "0 to 1.5 eV": 0.46}, "shares_at_the_fermi_level_percent": {"Pt 5d": 73, "Rh 4d": 16, "Sn 5p": 3, "Sn 5s": 2, "the rest": 5}, "states_at_the_fermi_level_per_eV_per_atom_of_its_element": {"Rh 4d": 1.9, "Pt 5d": 0.72, "Sn 5s": 0.074, "Sn 5p": 0.13}}, "structure": {"cell": {"a": 3.994, "c": 16.059}, "sites": [["Rh", "1a", 0, 0, 0], ["Pt", "1c", 0.5, 0.5, 0], ["Pt", "1d", 0.5, 0.5, 0.5], ["Pt", "2h", 0.5, 0.5, 0.248], ["Pt", "4i", 0, 0.5, 0.1203], ["Pt", "4i", 0, 0.5, 0.3735], ["Sn", "1b", 0, 0, 0.5], ["Sn", "2g", 0, 0, 0.2446]], "relaxed_in": "r²SCAN", "starting_structure": "a calculated one from the Alexandria database"}, "ground_state": {"method": "r²SCAN", "program": "our DFT code", "energy_above_hull_meV_per_atom": 35, "magnetic_order": "ferromagnetic"}, "notes_on_the_results": {"notes": ["Within 1.5 eV of the Fermi level the density of states, per eV and atom and averaged over about 0.1 eV, is highest (1.26) at the lower end of that range. Within 1.5 eV of the Fermi level it is lowest (0.22) at +0.75 eV."]}, "run_times": {"this_property": ["Our DFT code, r²SCAN single point with density of states (16 atoms, 243 k-points, 1,156-point k-mesh for the density of states, spin-polarised): 1.9 min on 16 vCPUs (Intel Xeon)."]}}